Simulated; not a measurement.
{"material": "amorphous SiO₂/largely crystalline HfO₂ with an oxide layer of 50% Mg and 50% Ti", "family": "dipole layers between amorphous silica and largely crystalline hafnia", "design": {"dopant": "Mg", "codopant": "Ti", "share": 50}, "added_cations_1e14_per_cm2": {"Mg": 3.63, "Ti": 3.63}, "method": "Learned potentials made this structure. NEP89 quenched the two films, and PET-MAD relaxed them, and then, with every mass set to 25 u, melted the middle of the stack at 5000 K, held it at 3200 K for 4.5 ps, cooled it to 1400 K in 9 ps and then to 100 K, and relaxed it. r²SCAN at 500 eV (PAW, Γ point, dipole correction) then relaxed it for up to 12 steps, towards 0.12 eV/Å. Atoms tagged 0 stayed where the potentials put them, and those tagged 2 moved as one body. The undoped stacks' and crystalline oxides' values were calculated beforehand in the DFT code, with the same PAW files. A threshold shift is the vacuum step of a blank, which is the same stack with a layer of HfO₂, less this stack's.", "check_against_measurements": "This method missed its check: for six elements, differences between mean shifts were 0.32 V off, where 0.25 was allowed and predicting no change gives 0.44. That supports a large change's direction, and not its size. The other quantities are unchecked. Measured with Ti alone, in other stacks: about +0.25 V for 1 nm of its oxide (Maeng et al., Applied Physics Letters 96, 082905, 2010).", "limits": "There is no silicon channel, gate metal or fixed charge, and the layer was put at the interface by hand. The potentials have no explicit long-range electrostatics. PET-MAD's energies favour large dipoles more than r²SCAN's do, so it probably exaggerates differences between layers. The slab's free faces can set its gap. The melt's height is fixed by an assumed volume for each oxide, which the added thickness mostly repeats.", "note": "This is one small glass. Its step scatters from glass to glass by 0.6 to 1.2 V, depending on the layer, so only the mean of many is a prediction. A state's shares are as the DFT code divides it among the atoms, and another division would give other shares.", "zero_of_the_shifts": "The blank only adds HfO₂ to HfO₂, which should shift nothing, yet its vacuum step lies 0.26 ± 0.05 V from that of the stack with no layer, for an unknown cause. So the zero of these shifts is unsure by about that much, and those from the blank were mostly more negative than the measured ones. This layer's mean shift is negative from the blank and positive from the stack with no layer, so the calculation doesn't show which way it moves a threshold.", "threshold_shift_of_all_cells_V": {"mean": -0.203, "standard_error": 0.084, "cells": 128, "mean_from_the_stack_with_no_layer": 0.062}, "r2SCAN": {"vacuum_step_hafnia_less_silica_eV": -1.372, "slab_gap_eV": 3.195, "highest_filled_state_shares": {"Si": 0.04, "O": 0.94, "Hf": 0.0, "Ti": 0.0, "Mg": 0.01}, "lowest_empty_state_shares": {"Si": 0.0, "O": 0.21, "Hf": 0.01, "Ti": 0.77, "Mg": 0.0}, "threshold_shift_V": 0.411, "largest_force_left_eV_per_angstrom": 0.117, "dopants": {"Mg": {"effective_coordination_number": 3.62, "oxygen_bond_angstrom": 1.958, "share_of_its_oxygens_on_Si": 0.62, "share_of_its_oxygens_on_Hf": 0.31}, "Ti": {"effective_coordination_number": 4.46, "oxygen_bond_angstrom": 1.889, "share_of_its_oxygens_on_Si": 0.2, "share_of_its_oxygens_on_Hf": 0.6}}, "Si_O_Si_bridges": 43, "oxygens_on_one_Si": 10, "O_O_bonds": 0}, "structure_from_the_learned_potentials": {"cell_angstrom": [10.5, 10.5, 28.0], "elements": "Si O Si O O Si Si O Si O O O O Si O Si O O O O Si O Si O O Si Si Si O O O O Si O O Si O O O Si O O O Si O Si O O O O O O O Si Si O O O O O O O Si Si Si O Si O O Si O O Hf Hf Hf Hf Hf O O O Hf Hf O Hf Hf O O O O O O Hf O O O O O O Hf Hf O Hf O O O O O O Hf O O O Hf O Hf O Hf Hf O O O O O Hf O Hf O O O O O Hf Hf O Hf Hf O O O O O O O O Ti O O Ti O O O Ti O Mg O Mg O O O O Mg O Mg Ti", "tags": "11110010100100000000010111100001010100101010001010110011000111111111001122212222211122112112121211111212111212122212112122121212122112212111212211111111111111111111", "positions_angstrom": [[7.243, 4.806, 8.983], [6.232, 2.501, 11.96], [1.751, 1.419, 13.668], [2.538, 1.332, 15.053], [0.617, 8.298, 5.651], [5.634, 7.336, 8.332], [5.905, 3.919, 11.375], [6.863, 6.361, 8.781], [0.046, 9.194, 13.421], [8.092, 10.269, 7.727], [0.619, 5.64, 5.787], [4.885, 7.796, 9.669], [3.835, 1.949, 5.161], [0.667, 4.243, 6.617], [4.625, 6.351, 7.506], [8.202, 0.136, 6.133], [4.425, 3.103, 7.402], [7.179, 9.641, 5.321], [0.771, 4.534, 8.215], [8.822, 2.155, 8.361], [4.677, 1.736, 8.24], [6.087, 3.981, 9.732], [8.435, 2.931, 6.994], [2.567, 9.023, 9.658], [6.905, 5.106, 11.953], [2.86, 4.625, 11.051], [2.469, 1.771, 10.654], [1.352, 7.004, 6.247], [7.817, 1.752, 6.01], [5.42, 7.312, 5.159], [9.778, 3.491, 6.294], [10.377, 9.003, 10.148], [3.579, 0.453, 5.804], [9.169, 3.766, 15.224], [2.006, 3.444, 6.184], [3.977, 8.814, 10.56], [9.753, 10.49, 5.652], [1.272, 7.04, 7.88], [3.507, 8.189, 12.0], [5.799, 8.831, 5.726], [4.795, 10.129, 10.782], [2.869, 7.014, 5.698], [1.078, 10.423, 13.468], [7.788, 0.97, 8.776], [6.238, 1.427, 8.564], [0.658, 9.84, 6.149], [8.557, 4.78, 9.971], [2.009, 0.063, 5.594], [0.438, 6.398, 10.191], [0.725, 9.852, 7.758], [7.946, 0.567, 10.316], [10.023, 8.528, 14.782], [3.978, 0.544, 7.382], [3.627, 3.347, 6.006], [10.307, 7.554, 11.081], [1.203, 0.724, 10.116], [5.976, 8.555, 7.318], [4.214, 4.76, 5.408], [7.401, 4.099, 7.518], [2.204, 5.318, 12.334], [8.904, 6.876, 11.571], [3.75, 1.759, 9.63], [8.47, 5.264, 11.549], [1.348, 5.851, 8.986], [10.168, 3.964, 13.949], [4.351, 4.324, 11.533], [1.178, 9.728, 9.322], [6.687, 5.108, 15.148], [4.566, 9.791, 5.243], [4.319, 6.324, 5.903], [1.971, 3.305, 10.631], [2.766, 5.54, 9.692], [6.89, 4.475, 21.309], [9.477, 2.722, 22.408], [4.227, 9.724, 22.4], [2.824, 4.44, 17.341], [9.479, 9.722, 22.405], [8.33, 0.975, 22.833], [5.481, 6.223, 20.824], [2.759, 6.224, 21.02], [1.643, 4.475, 21.311], [5.328, 6.172, 18.767], [1.812, 9.701, 17.159], [0.189, 2.789, 18.726], [9.476, 6.221, 22.407], [5.521, 4.478, 22.784], [9.161, 9.647, 17.273], [1.404, 4.569, 19.149], [0.27, 7.977, 22.774], [3.993, 1.068, 18.945], [4.09, 4.508, 18.964], [1.643, 7.975, 21.304], [4.13, 8.118, 18.616], [8.329, 4.475, 22.835], [2.641, 1.477, 12.255], [0.27, 4.47, 22.781], [6.893, 8.032, 15.355], [1.278, 0.925, 19.119], [2.787, 7.868, 17.124], [2.792, 1.18, 17.081], [4.33, 8.313, 15.824], [6.892, 7.97, 21.305], [4.566, 0.169, 16.706], [2.756, 2.727, 21.024], [9.371, 1.465, 18.178], [6.618, 1.002, 19.093], [4.465, 6.506, 13.987], [0.232, 2.717, 20.825], [5.39, 2.829, 18.672], [8.011, 6.221, 21.014], [6.672, 7.839, 19.255], [5.478, 2.733, 20.824], [6.894, 0.975, 21.306], [2.756, 9.726, 21.012], [0.256, 9.644, 18.616], [5.519, 0.976, 22.772], [7.746, 0.824, 17.289], [5.101, 9.923, 18.775], [8.33, 7.968, 22.833], [0.54, 5.291, 14.362], [8.006, 2.726, 21.019], [3.08, 7.978, 22.831], [1.486, 2.816, 17.202], [4.227, 2.726, 22.41], [9.428, 7.866, 19.024], [1.641, 0.974, 21.306], [0.594, 2.615, 13.644], [3.08, 0.973, 22.831], [1.452, 6.255, 17.088], [0.229, 9.726, 20.82], [5.521, 7.975, 22.776], [7.963, 7.954, 17.65], [8.002, 4.523, 16.664], [3.079, 4.478, 22.841], [4.228, 6.225, 22.41], [0.038, 6.171, 18.628], [5.479, 9.72, 20.817], [7.256, 0.277, 15.336], [1.428, 7.957, 19.05], [6.586, 4.497, 19.195], [0.236, 6.22, 20.827], [9.438, 4.381, 18.284], [0.27, 0.97, 22.779], [8.003, 9.722, 21.023], [5.641, 9.738, 15.536], [2.926, 4.456, 15.254], [6.607, 9.552, 17.452], [3.791, 8.205, 13.818], [0.606, 8.048, 12.394], [4.182, 6.08, 16.953], [6.996, 2.79, 17.169], [2.467, 5.648, 14.106], [4.08, 2.838, 17.102], [6.139, 0.784, 11.277], [5.022, 9.619, 13.823], [9.61, 0.184, 11.139], [9.161, 9.828, 12.8], [9.396, 4.36, 12.542], [2.178, 7.462, 14.79], [6.727, 6.247, 17.29], [8.212, 9.268, 14.504], [9.253, 6.462, 16.831], [0.174, 6.842, 15.48], [5.707, 6.494, 15.52]]}, "structure_after_r2SCAN": {"cell_angstrom": [10.5, 10.5, 28.0], "elements": "Si O Si O O Si Si O Si O O O O Si O Si O O O O Si O Si O O Si Si Si O O O O Si O O Si O O O Si O O O Si O Si O O O O O O O Si Si O O O O O O O Si Si Si O Si O O Si O O Hf Hf Hf Hf Hf O O O Hf Hf O Hf Hf O O O O O O Hf O O O O O O Hf Hf O Hf O O O O O O Hf O O O Hf O Hf O Hf Hf O O O O O Hf O Hf O O O O O Hf Hf O Hf Hf O O O O O O O O Ti O O Ti O O O Ti O Mg O Mg O O O O Mg O Mg Ti", "tags": "11110010100100000000010111100001010100101010001010110011000111111111001122212222211122112112121211111212111212122212112122121212122112212111212211111111111111111111", "positions_angstrom": [[7.289, 4.817, 8.978], [6.317, 2.464, 12.007], [1.947, 1.527, 13.571], [2.854, 1.572, 14.867], [0.617, 8.298, 5.651], [5.634, 7.336, 8.332], [6.014, 3.868, 11.384], [6.863, 6.361, 8.781], [0.334, 9.308, 13.29], [8.092, 10.269, 7.727], [0.619, 5.64, 5.787], [4.893, 7.791, 9.667], [3.835, 1.949, 5.161], [0.667, 4.243, 6.617], [4.625, 6.351, 7.506], [8.202, 0.136, 6.133], [4.425, 3.103, 7.402], [7.179, 9.641, 5.321], [0.771, 4.534, 8.215], [8.822, 2.155, 8.361], [4.677, 1.736, 8.24], [6.2, 3.934, 9.751], [8.435, 2.931, 6.994], [2.652, 9.137, 9.529], [7.02, 5.079, 11.931], [2.992, 4.665, 10.933], [2.466, 1.856, 10.583], [1.352, 7.004, 6.247], [7.817, 1.752, 6.01], [5.42, 7.312, 5.159], [9.778, 3.491, 6.294], [10.452, 9.012, 10.086], [3.579, 0.453, 5.804], [9.436, 3.967, 15.155], [2.006, 3.444, 6.184], [4.064, 8.97, 10.403], [9.753, 10.49, 5.652], [1.272, 7.04, 7.88], [3.568, 8.483, 11.878], [5.799, 8.831, 5.726], [4.946, 10.25, 10.508], [2.869, 7.014, 5.698], [1.402, 10.47, 13.532], [7.788, 0.97, 8.776], [6.238, 1.427, 8.564], [0.658, 9.84, 6.149], [8.636, 4.846, 9.924], [2.009, 0.063, 5.594], [0.545, 6.393, 10.198], [0.725, 9.852, 7.758], [7.965, 0.565, 10.315], [10.224, 8.624, 14.602], [3.978, 0.544, 7.382], [3.627, 3.347, 6.006], [10.414, 7.588, 11.033], [1.194, 0.784, 10.07], [5.976, 8.555, 7.318], [4.214, 4.76, 5.408], [7.401, 4.099, 7.518], [2.416, 5.57, 12.116], [9.002, 6.938, 11.547], [3.704, 1.834, 9.563], [8.572, 5.315, 11.505], [1.395, 5.838, 8.957], [10.401, 4.092, 13.846], [4.439, 4.27, 11.48], [1.223, 9.768, 9.284], [6.983, 5.37, 14.904], [4.566, 9.791, 5.243], [4.319, 6.324, 5.903], [1.979, 3.394, 10.647], [2.866, 5.503, 9.537], [7.269, 4.791, 20.95], [9.857, 3.038, 22.048], [4.606, 10.04, 22.041], [3.149, 4.732, 17.034], [9.859, 10.037, 22.046], [8.71, 1.291, 22.474], [5.86, 6.538, 20.465], [3.138, 6.54, 20.661], [2.023, 4.791, 20.952], [5.618, 6.528, 18.421], [2.104, 10.003, 16.834], [0.509, 3.078, 18.387], [9.856, 6.536, 22.048], [5.9, 4.793, 22.425], [9.479, 9.934, 16.868], [1.758, 4.862, 18.813], [0.65, 8.293, 22.414], [4.379, 1.363, 18.672], [4.459, 4.834, 18.632], [2.023, 8.291, 20.945], [4.47, 8.421, 18.272], [8.708, 4.791, 22.476], [2.759, 1.516, 12.137], [0.649, 4.786, 22.422], [7.146, 8.325, 14.979], [1.692, 1.244, 18.756], [3.051, 8.162, 16.816], [3.103, 1.476, 16.869], [4.594, 8.718, 15.514], [7.272, 8.286, 20.946], [4.917, 0.518, 16.423], [3.136, 3.043, 20.664], [9.756, 1.622, 17.944], [6.994, 1.271, 18.754], [4.728, 6.826, 13.704], [0.611, 3.033, 20.466], [5.728, 3.112, 18.333], [8.39, 6.536, 20.654], [7.019, 8.193, 18.91], [5.857, 3.049, 20.465], [7.273, 1.29, 20.946], [3.136, 10.041, 20.653], [0.561, 9.993, 18.25], [5.899, 1.292, 22.413], [8.097, 1.114, 16.954], [5.473, 10.21, 18.431], [8.71, 8.283, 22.474], [0.831, 5.403, 14.172], [8.385, 3.042, 20.66], [3.459, 8.294, 22.472], [1.802, 3.123, 16.874], [4.606, 3.042, 22.051], [9.787, 8.215, 18.682], [2.02, 1.29, 20.947], [0.762, 2.692, 13.56], [3.459, 1.289, 22.472], [1.733, 6.522, 16.788], [0.608, 10.042, 20.461], [5.9, 8.291, 22.417], [8.309, 8.264, 17.324], [8.232, 4.833, 16.531], [3.459, 4.794, 22.482], [4.608, 6.541, 22.05], [0.363, 6.464, 18.334], [5.859, 10.036, 20.458], [7.564, 0.601, 14.997], [1.775, 8.263, 18.696], [6.983, 4.826, 18.754], [0.615, 6.536, 20.468], [9.761, 4.648, 18.058], [0.65, 1.286, 22.42], [8.382, 10.038, 20.664], [5.94, 10.107, 15.195], [3.279, 4.703, 14.957], [6.943, 9.847, 17.065], [4.029, 8.514, 13.62], [0.8, 8.112, 12.278], [4.456, 6.415, 16.615], [7.295, 3.03, 16.874], [2.751, 5.904, 13.856], [4.387, 3.133, 16.819], [6.183, 0.646, 11.585], [5.376, 9.946, 13.435], [9.721, 0.327, 10.948], [9.508, 10.04, 12.656], [9.565, 4.455, 12.469], [2.447, 7.713, 14.575], [6.996, 6.631, 16.955], [8.517, 9.541, 14.282], [9.518, 6.68, 16.607], [0.423, 6.964, 15.232], [6.023, 6.782, 15.187]]}, "run_times": ["melt and quench of 2 cells with the learned potential PET-MAD, 64 runs (164 atoms): 3,174 to 5,339 s each on 4 vCPUs (AMD EPYC, Intel Xeon).", "r²SCAN relaxation, 128 runs (164 atoms): 105 to 850 s each on 16 vCPUs (AMD EPYC, Intel Xeon).", "HSE06 single point, 4 runs (164 atoms): 424 to 1,184 s each on 16 vCPUs (AMD EPYC, Intel Xeon)."]}